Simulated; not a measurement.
{"formula": "K3GaH6", "space_group": "Cmc2_1", "property": "effective masses", "method": {"name": "r²SCAN without spin–orbit coupling or phonons, as the bare bands' conductivity masses, averaged over each edge's carriers at 300 K", "program": "The DFT code and BoltzTraP2 26.3.1", "known_error": "In our tests against HSE06 with spin–orbit coupling, r²SCAN's mean masses were 8% off for the electrons of 12 semiconductors and 13% off for the holes of nine, which were mostly too light."}, "notes": ["A carrier's mass is the harmonic mean over directions.", "The distance to the next band is the least at one k-point, among the states within 0.1 eV of the edge.", "Coordinates of k are in the reciprocal axes of the conventional cell.", "The remaining notes are on the crystal's structure and ground state.", "The gap in r²SCAN is typically 20 to 30% too narrow, by our tests."], "caution": "Some of these results are doubtful; see the notes after them.", "values": {"electron_mass_mₑ": 0.98, "electron_masses_by_direction_mₑ": {"along a": 0.71, "along b": 0.74, "along c": 3.3}, "electron_density_of_states_mass_mₑ": 2.2, "effective_density_of_conduction_states_at_300_K_per_cm3": 8.3e+19, "conduction_bottom_at": "near k = (0, 0, 0.24)", "distance_to_the_next_conduction_band_eV": 0.0, "hole_mass_mₑ": 2.5, "hole_masses_by_direction_mₑ": {"along c": 1.0, "along b": 7.9, "along a": 12}, "hole_density_of_states_mass_mₑ": 6.3, "effective_density_of_valence_states_at_300_K_per_cm3": 4e+20, "valence_top_at": "zone-boundary point k = (0.5, 0.5, 0)", "distance_to_the_next_valence_band_eV": 0.06}, "structure": {"cell": {"a": 12.593, "b": 7.497, "c": 7.393}, "sites": [["K", "4a", 0, 0.0592, 0], ["K", "8b", 0.208, 0.2954, 0.479], ["Ga", "4a", 0, 0.4422, 0.7864], ["H", "4a", 0, 0.3258, 0.6063], ["H", "4a", 0, 0.3503, 0.2522], ["H", "8b", 0.1025, 0.3856, 0.8981], ["H", "8b", 0.1692, 0.0072, 0.2324]], "relaxed_in": "r²SCAN", "starting_structure": "a calculated one from the Alexandria database"}, "ground_state": {"method": "r²SCAN", "program": "dft", "energy_above_hull_meV_per_atom": 27, "magnetic_order": "none"}, "notes_on_the_results": {"notes": ["HSE06 puts the conduction bottom at Γ, so the electrons' masses may differ from these.", "The remaining notes are on the crystal's structure and ground state.", "The crystal's relaxation moved far from the starting structure."]}, "run_times": {"this_property": ["r²SCAN single point with band energies, 6 runs (20 atoms, 36 k-points): from 8 s (bands at 200 k-points) to 23 s (bands at 57 k-points) on 16 vCPUs, summing to 75 s.", "r²SCAN single point with band energies (20 atoms, 36 k-points, bands at 1 k-point): 12 s on 4 vCPUs (Intel Xeon).", "BoltzTraP2, band interpolation and Boltzmann transport (20 atoms, 8 bands, 520 irreducible k-points): 16 s on 4 vCPUs (AMD EPYC).", "Together these used 22 vCPU-minutes."]}}